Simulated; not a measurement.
{"formula": "BaZnFeF7", "space_group": "P2_1/c", "property": "magnetic ordering temperature, exchange couplings and magnons", "method": {"name": "r²SCAN+U (U = 2.5 eV on Fe) fit to collinear orders' energies, with a classical Monte Carlo", "program": "The DFT code and UppASD 6.0.2", "known_error": "On oxides and fluorides with a U it was mostly too low, and came within a quarter of the measured ordering temperature for 7 of 9 in our first test but only 1 of 11 in a second, where it gave 0.1 to 2 times the measured one, and it was far too high for a ferromagnetic iodide."}, "notes": ["These values belong to the calculated collinear order, which may well not be the real one, and another order would have others.", "The couplings are from the energies of collinear orders, with the relaxed crystal held. 14 runs were made, in cells of up to 80 atoms. The k-meshes have 12 to 20 points.", "The model leaves out anisotropy, which can hold a collinear order against a small gain.", "The Curie–Weiss temperature is much rougher than an ordering temperature, and can have the wrong sign where couplings compete.", "A coupling's neighbours are the number of such pairs that an atom of its first site has, on average.", "With the same couplings, quantum spins S would have mean-field and Curie–Weiss temperatures (S + 1)/S times as large as these classical ones.", "With a U the couplings and magnons may still be too strong. Classical spins order too low, which can hide that in the temperature.", "The remaining notes are on the crystal's structure and ground state.", "In our tests on five chlorides and bromides, the gap in r²SCAN with a U was up to 1.5 eV too narrow. We have tested no fluoride, whose gap may be several eV too narrow.", "r²SCAN+U can choose the wrong magnetic order, or give one to a crystal that really has none."], "caution": "Some of these results are doubtful; see the notes after them.", "values": {"neel_temperature_K": null, "mean_field_temperature_K": null, "curie_weiss_temperature_K": -3.6, "model_keeps_the_order": false, "magnon_bandwidth_meV": null, "mean_spins_with_what_they_induce_μB": {"Fe": 5.0}, "chief_couplings": [{"pair": "Fe–Fe", "distance_Å": 4.81, "neighbours": 1, "spins": "opposed", "J_meV": -0.03}, {"pair": "Fe–Fe", "distance_Å": 5.26, "neighbours": 1, "spins": "opposed", "J_meV": -0.36}, {"pair": "Fe–Fe", "distance_Å": 5.54, "neighbours": 2, "spins": "opposed", "J_meV": 0.1}, {"pair": "Fe–Fe", "distance_Å": 5.54, "neighbours": 2, "spins": "parallel", "J_meV": -0.03}, {"pair": "Fe–Fe", "distance_Å": 5.57, "neighbours": 2, "spins": "parallel", "J_meV": -0.05}, {"pair": "Fe–Fe", "distance_Å": 6.15, "neighbours": 2, "spins": "opposed", "J_meV": -0.16}, {"pair": "Fe–Fe", "distance_Å": 6.62, "neighbours": 1, "spins": "opposed", "J_meV": -0.25}]}, "structure": {"cell": {"a": 5.573, "b": 9.926, "c": 9.554, "beta": 92.85}, "sites": [["Ba", "4e", 0.2394, 0.1813, 0.0015], ["Zn", "4e", 0.2006, 0.6027, 0.8102], ["Fe", "4e", 0.3028, 0.609, 0.1877], ["F", "4e", 0.0239, 0.7095, 0.247], ["F", "4e", 0.1104, 0.5412, 0.6255], ["F", "4e", 0.1338, 0.0509, 0.6278], ["F", "4e", 0.2433, 0.6917, 0.001], ["F", "4e", 0.3864, 0.0572, 0.3783], ["F", "4e", 0.3904, 0.5404, 0.367], ["F", "4e", 0.4779, 0.7222, 0.7474]], "relaxed_in": "r²SCAN+U (U = 2.5 eV on Fe)", "starting_structure": "a measured one from the Crystallography Open Database"}, "ground_state": {"method": "r²SCAN+U", "program": "dft", "energy_above_hull_meV_per_atom": 0, "magnetic_order": "antiferromagnetic", "kind_of_order_is_decided_in_this_method": false}, "notes_on_the_results": {"notes": ["They are fitted to E = −Σ J e·e over pairs of unit vectors, so a positive J favours parallel spins. There are 7 couplings, out to 6.6 Å, which take in those of longer bonds. The fit misses the energies by 0.00 meV per spin, where those energies span 0.81 meV per spin.", "All of one atom's couplings add up to: Fe +0.58 meV. In such a sum each counts as positive where it favours this order. In the model, parallel spins lie 0.76 meV per spin above this order, with the structure held.", "Cooled in UppASD, the model ends in a spiral or canted state, 0.14 meV per spin below this order. That gain is 33.0% of the cooled state's energy. In that state the Fe–Fe pairs at 5.54 Å that are opposed in this order have a mean cosine of +0.65, and the Fe–Fe pairs at 5.57 Å that are parallel in this order have a mean cosine of −1.00.", "In a classical Monte Carlo (UppASD) the cooled state orders at 1.7 K, against 3.4 K in mean field. Since that state isn't the collinear order that was calculated, neither of its temperatures is given as a value.", "The remaining notes are on the crystal's structure and ground state.", "The magnetic order is undecided, since the lowest states are too close to rank with confidence."]}, "run_times": {"this_property": ["r²SCAN+U single point, 14 runs (spin-polarised): from 17 s (40 atoms, 20 k-points) to 62 s (80 atoms, 12 k-points) on 16 vCPUs, summing to 6.6 min.", "UppASD, classical Heisenberg Monte Carlo temperature scan with the model's ground state (4 spins and 22 couplings per cell, supercells of some thousands of spins): 24 s on 16 vCPUs (Intel Xeon).", "Together these used 1.9 vCPU-hours."]}}